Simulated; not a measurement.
{"formula": "Li3TlIn2O6", "space_group": "C2/m", "property": "orbital make-up of the electronic states", "method": {"name": "r²SCAN, with Löwdin's projections of the states", "program": "our DFT code", "known_error": "In our tests on 61 crystals, our DFT code and VASP agreed within 0.05 eV on a centre and 1 point on a share nine times in ten, but another choice of orbitals often changes a share by 10 to 60% of itself, and typically moves a centre by 0.1 eV, or by 0.3 for an early metal's d and 0.7 for a metal's p."}, "notes": ["Our DFT code projects the states on free atoms' orbitals, made orthogonal by Löwdin's method, and our own script averages over energy, so counts and shares are approximate.", "A shell's centre is the mean energy of the middle 80% of its filled states, over all its element's atoms, and its marks are the means around their 10% and 90% points. Its count includes its share of the bonds, so a formally empty shell has one too.", "What a shell has below the lowest energy that is counted, as in the 2s bands of N, O and F, is left out, so its count can be short.", "Energies are from the valence-band top, and states are counted down to −12 eV, or −17 for Tl 6s and In 5s. A shell may have gaps between its marks, so its centre is a mean and needn't be a level. Weight in a distant band can pull a mark far out, and the centre too.", "The shares of the highest filled and the lowest empty state are means over any states that are degenerate with them. Those within 0.3 eV can differ, since a flatter band nearby can outweigh that state.", "These states are calculated without spin–orbit coupling, which would split In 5p and Tl 6p.", "The remaining notes are on the crystal's structure and ground state.", "The gap of an oxide of Zn, Cd, In or tetravalent Sn in r²SCAN is often half the real one."], "caution": "Some of these results are doubtful; see the notes after them.", "structure": {"cell": {"a": 5.559, "b": 9.675, "c": 5.337, "beta": 109.87}, "sites": [["Li", "2a", 0, 0, 0], ["Li", "4g", 0, 0.3248, 0], ["Tl", "2d", 0, 0.5, 0.5], ["In", "4h", 0, 0.1663, 0.5], ["O", "4i", 0.2327, 0, 0.7428], ["O", "8j", 0.2479, 0.1734, 0.2573]], "relaxed_in": "r²SCAN", "starting_structure": "a calculated one from the Alexandria database"}, "values": {"filled_shells": {"Tl 6s": {"electrons_per_atom": 0.8, "centre_eV": -5.14, "lower_mark_eV": -5.2, "upper_mark_eV": -4.5}, "Tl 6p": {"electrons_per_atom": 0.8, "centre_eV": -2.7, "lower_mark_eV": -4.0, "upper_mark_eV": -1.3}, "In 5s": {"electrons_per_atom": 0.6, "centre_eV": -4.32, "lower_mark_eV": -4.7, "upper_mark_eV": -3.7}, "In 5p": {"electrons_per_atom": 0.8, "centre_eV": -2.75, "lower_mark_eV": -4.6, "upper_mark_eV": -1.3}, "O 2p": {"electrons_per_atom": 5.0, "centre_eV": -1.69, "lower_mark_eV": -4.2, "upper_mark_eV": -0.3}}, "shares_within_0.3_eV_of_the_valence_band_top_percent": {"O 2p": 94, "the rest": 5}, "shares_within_0.3_eV_of_the_conduction_band_bottom_percent": {"O 2p": 29, "Tl 6s": 16, "In 5s": 9, "the rest": 45}, "shares_of_the_highest_filled_state_percent": {"O 2p": 95, "the rest": 5}, "shares_of_the_lowest_empty_state_percent": {"O 2p": 24, "Tl 6s": 15, "In 5s": 10, "the rest": 51}}, "ground_state": {"method": "r²SCAN", "program": "our DFT code", "energy_above_hull_meV_per_atom": 31, "magnetic_order": "none"}, "notes_on_the_results": {"notes": ["The rest of the states lies in shells that aren't named, such as most elements' outer s, or in no orbital, as between the atoms. At the conduction-band bottom it is so large that the named shells are a poor description. Most metals' empty p shells aren't projected on, so their neighbours' counts and shares take in part of that weight."]}, "run_times": {"this_property": ["Our DFT code, r²SCAN single point with density of states (12 atoms, 180 k-points, 1,584-point k-mesh for the density of states): 34 s on 16 vCPUs (Intel Xeon)."]}}